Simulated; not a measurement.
{"formula": "TiNbZn4", "space_group": "Pmmm", "property": "Bader charges", "method": {"name": "r²SCAN, with Bader's analysis of the density", "program": "our DFT code", "known_error": "In our tests on over 100 crystals, our DFT code's and VASP's mean charges of an element differed by 0.01 e in the median, and by about 0.3 e at most, in perchlorates, where our DFT code's match a calculation with all the electrons."}, "notes": ["Sites are numbered by element in the order of the structure's list, and are given only where an element's atoms differ by 0.05 e or more.", "A Bader charge is not an oxidation state: in a salt it's usually smaller, and in an alloy it also counts how the atoms share the space.", "Our own script averages the atoms' charges, and gives any maximum of the density on a bond between two like atoms of a non-metal or metalloid to those atoms.", "Electrons between the atoms, as in an electride, count as an atom's unless the density has a maximum there."], "caution": "The crystal's structure or ground state is in some doubt; see the notes after the results.", "values": {"mean_charges_e": {"Ti": 1.21, "Nb": 0.85, "Zn": -0.52}, "charges_of_unlike_sites_e": {"Zn1": -0.49, "Zn2": -0.55}, "mean_basin_volumes_Å3": {"Ti": 11.8, "Nb": 15.9, "Zn": 15.7}}, "structure": {"cell": {"a": 2.949, "b": 4.209, "c": 7.302}, "sites": [["Ti", "1a", 0, 0, 0], ["Nb", "1g", 0, 0.5, 0.5], ["Zn", "2s", 0.5, 0, 0.3321], ["Zn", "2t", 0.5, 0.5, 0.1654]], "relaxed_in": "r²SCAN", "starting_structure": "a calculated one from the Alexandria database"}, "ground_state": {"method": "r²SCAN", "program": "our DFT code", "energy_above_hull_meV_per_atom": 102, "magnetic_order": "antiferromagnetic", "kind_of_order_is_decided_in_this_method": false}, "notes_on_the_results": {"notes": ["The remaining notes are on the crystal's structure and ground state.", "The magnetic order is undecided, since the lowest states are too close to rank with confidence. DFT often gives a metal weak moments that the real one lacks, so this one's may not be real."]}, "run_times": {"this_property": ["Our DFT code, r²SCAN single point with Bader charges (12 atoms, 504 k-points, spin-polarised): 14 s on 16 vCPUs (AMD EPYC)."]}}